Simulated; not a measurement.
{"formula": "BaFe2Se3", "space_group": "Pm", "property": "electric field gradients and quadrupole couplings", "method": {"name": "r²SCAN+rVV10", "program": "dft", "known_error": "In our tests on 74 crystals, none a known magnet or with a U, 83 quadrupole couplings lay typically 10% from the measured ones, but small ones can be far off, and in four salts with nearly degenerate d orbitals Fe's Mössbauer splittings were mostly 1.6 to 3 times too large."}, "notes": ["The gradients are for atoms at rest. Vzz is the tensor's principal value of largest size. A coupling is the size of eQVzz/h, for the isotope's tabulated quadrupole moment Q (Stone, IAEA, INDC(NDS)-0833, 2021). A site's number counts its element's sites in the structure's order.", "The gradients are those of the magnetic state, whose order, uneven filling of the orbitals or slight distortion can give a site a gradient or an asymmetry that the structure's symmetry forbids. Where it makes a site's atoms differ, the largest is given. An NQR line leaves out the hyperfine field of that order, which would split it.", "The remaining notes are on the crystal's structure and ground state.", "The crystal's structure is within 0.1 Å of space group Amm2.", "r²SCAN's large moments can open a gap in a chalcogenide or pnictide of Fe, Co or Ni that is really a metal, as FeSe is, though a real gap may also be over twice as wide.", "r²SCAN+rVV10 can choose the wrong magnetic order, or give one to a crystal that really has none."], "values": {"sites": {"Ba1": {"Vzz_1e21_V_per_m2": 5.24, "asymmetry": 0.31, "Vzz_axis": "at 77° to its shortest bond (to Se)", "isotope": "137Ba", "quadrupole_coupling_size_MHz": 29.9, "highest_NQR_line_MHz": 15.2}, "Ba2": {"Vzz_1e21_V_per_m2": -5.99, "asymmetry": 0.78, "Vzz_axis": "along b", "isotope": "137Ba", "quadrupole_coupling_size_MHz": 34.2, "highest_NQR_line_MHz": 18.8}, "Fe1": {"Vzz_1e21_V_per_m2": 5.04, "asymmetry": 0.79}, "Fe2": {"Vzz_1e21_V_per_m2": 5.07, "asymmetry": 0.77}, "Se1": {"Vzz_1e21_V_per_m2": 4.57, "asymmetry": 0.38}, "Se2": {"Vzz_1e21_V_per_m2": 4.09, "asymmetry": 0.34}, "Se3": {"Vzz_1e21_V_per_m2": 3.91, "asymmetry": 0.45}, "Se4": {"Vzz_1e21_V_per_m2": -7.1, "asymmetry": 0.36}, "Se5": {"Vzz_1e21_V_per_m2": 3.36, "asymmetry": 0.41}, "Se6": {"Vzz_1e21_V_per_m2": -7.33, "asymmetry": 0.33}}}, "structure": {"cell": {"a": 7.552, "b": 5.398, "c": 7.56, "beta": 105.92}, "sites": [["Ba", "1a", 0, 0, 0], ["Ba", "1b", 0.3779, 0.5, 0.621], ["Fe", "2c", 0.5432, 0.2358, 0.1672], ["Fe", "2c", 0.8292, 0.2355, 0.4559], ["Se", "1a", 0.1032, 0, 0.4816], ["Se", "1a", 0.5225, 0, 0.8946], ["Se", "1a", 0.5454, 0, 0.449], ["Se", "1b", 0.279, 0.5, 0.1381], ["Se", "1b", 0.8097, 0.5, 0.1903], ["Se", "1b", 0.8562, 0.5, 0.7192]], "relaxed_in": "r²SCAN+rVV10", "starting_structure": "a calculated one from the Materials Project"}, "ground_state": {"method": "r²SCAN+rVV10", "program": "dft", "energy_above_hull_meV_per_atom": 0, "magnetic_order": "antiferromagnetic"}, "notes_on_the_results": {"notes": ["The remaining notes are on the crystal's structure and ground state.", "The crystal's relaxation began in space group Cmcm with 12 atoms in the primitive cell, and didn't keep that symmetry."]}, "run_times": {"this_property": ["r²SCAN+rVV10 single point with electric field gradients (24 atoms, 64 k-points, spin-polarised): 2.7 min on 16 vCPUs (Intel Xeon)."]}}